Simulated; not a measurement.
{"formula": "ZrRh5As", "space_group": "P4/mmm", "property": "electric field gradients and quadrupole couplings", "method": {"name": "r²SCAN", "program": "dft", "known_error": "In our tests on 74 crystals, 83 quadrupole couplings of various elements lay typically 10% from the measured ones, and within 25% four times in five, though small ones can be far off."}, "notes": ["The gradients are for atoms at rest. Vzz is the tensor's principal value of largest size. A coupling is the size of eQVzz/h, for the isotope's tabulated quadrupole moment Q (Stone, IAEA, INDC(NDS)-0833, 2021). A site's number counts its element's sites in the structure's order."], "caution": "Some of these results are doubtful; see the notes after them.", "values": {"sites": {"Zr": {"Vzz_1e21_V_per_m2": -2.32, "asymmetry": 0.0, "isotope": "91Zr", "quadrupole_coupling_size_MHz": 9.87, "highest_NQR_line_MHz": 2.96}, "Rh1": {"Vzz_1e21_V_per_m2": -11.7, "asymmetry": 0.0}, "Rh2": {"Vzz_1e21_V_per_m2": 1.69, "asymmetry": 0.68}, "As": {"Vzz_1e21_V_per_m2": 4.83, "asymmetry": 0.0, "Vzz_axis": "along c", "isotope": "75As", "quadrupole_coupling_size_MHz": 36.3, "highest_NQR_line_MHz": 18.2}}}, "structure": {"cell": {"a": 3.962, "c": 6.838}, "sites": [["Zr", "1a", 0, 0, 0], ["Rh", "1c", 0.5, 0.5, 0], ["Rh", "4i", 0, 0.5, 0.287], ["As", "1d", 0.5, 0.5, 0.5]], "relaxed_in": "r²SCAN", "starting_structure": "a calculated one from the Alexandria database"}, "ground_state": {"method": "r²SCAN", "program": "dft", "energy_above_hull_meV_per_atom": 26, "magnetic_order": "none"}, "notes_on_the_results": {"notes": ["By Löwdin's projections, As's p orbital along the axis of Vzz holds 1.13 electrons, and the two across it 1.20 each on average. These counts move charge from anions to cations, so they compare only between sites with like neighbours, and to about 0.03 electron. In our tests an imbalance of under 0.2 electron followed the gradient poorly.", "At Zr, Rh1 and Rh2, a coarser mesh of k-points may change the gradient by up to a quarter, or by 0.04 × 10²¹ V/m² where it is small."]}, "run_times": {"this_property": ["r²SCAN single point with electric field gradients (7 atoms, 3,600 k-points): 12 s on 16 vCPUs (Intel Xeon).", "r²SCAN single point with electric field gradients (7 atoms, 1,728 k-points): 53 s on 4 vCPUs (Intel Xeon).", "r²SCAN single point (7 atoms, 810 k-points): 39 s on 4 vCPUs (Intel Xeon).", "Together these used 9.3 vCPU-minutes."]}}